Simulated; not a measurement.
{"material": "Pm-3m TbMg(110) on Im-3m Li(110)", "family": "joints between two conductors", "design": {"substrate": "Li", "film": "TbMg", "fit": 1}, "method": "One abrupt interface between two stoichiometric slabs in vacuum, at 0 K, with the film strained to the substrate. Each crystal was relaxed beforehand in r²SCAN+rVV10 in VASP. The learned potential PET-MAD ranked its faces and endings, and with D3 chose the arrangement, and but for a ferromagnet set the film's thinning and inner displacements and each slab's far face, which DFT holds as they are. r²SCAN+rVV10 in our DFT code (PAW, 480 eV, dipole correction) relaxed up to 6 Å on each side of the interface, and the same atoms of each slab alone, for up to three pairs of endings. The values are those of the pair with the highest work of separation less what its two cuts cost in the potential.", "check_against_measurements": {"summary": "The works were compared with published values for 30 pairs. The 6 pairs of solid elements, whose values rest on estimated surface energies, were 0.27 J/m² off (root mean square), but the 24 of a metal on a carbide, nitride or boride, mostly measured as liquid drops and then raised by 28% (the median by which the solid metals' calculated surface energies exceed their liquids' measured surface tensions), were 1.3 J/m² too high on average, and their differences hardly beat predicting none (1.15 against 1.26 J/m²). The work functions of 41 faces, nearly all of elements, were 0.31 eV off, and 0.11 eV too low on average. Works between other compounds, and the distance, are unchecked. About a fifth of the library was added after this comparison: most of its magnets, ordered alloys and semimetals, every crystal of over 24 atoms, and those with Pr, Nd or a noble gas.", "properties": {"work of separation": {"bar": "missed, with an error in a change of 1.18 J/m², against a bar of 0.45 and 1.44 for predicting no change", "least_change_taken_as_resolved": "1.45 J/m²"}, "contact potential": {"bar": "missed, with an error in a change of 0.41 eV, against a bar of 0.30 and 0.82 for predicting no change", "least_change_taken_as_resolved": "0.45 eV"}}}, "known_limit": "Where our DFT code holds a lanthanide's 4f shell in the core, it uses pslibrary's PAW files with an added f projector. That projector was set by agreement with VASP, so a repeat in VASP isn't wholly independent.", "warnings": ["The 4f electrons of Tb are held in the core, as for a trivalent atom.", "Nothing tests whether the two crystals would react, or whether this interface could be grown. Other faces, endings or oxygen contents can give very different values."], "substrate": {"formula": "Li", "space_group": "Im-3m", "lattice_lengths_A": [3.474, 3.474, 3.474], "face": "(110)", "cells_in_the_ending": 1, "outer_planes_before_relaxing": "Li, Li at 2.5 Å", "bare_work_function_eV": 3.28}, "film": {"formula": "TbMg", "space_group": "Pm-3m", "lattice_lengths_A": [3.788, 3.788, 3.788], "face": "(110)", "cells_in_the_ending": 1, "outer_planes_before_relaxing": "TbMg, TbMg at 2.7 Å", "bare_work_function_eV": 3.71}, "fit": "8 cells of TbMg(110) on 19 of Li(110), with [001] along [3-3-1], in 162.1 Å² and 175 atoms; the film is strained by −0.1% and −0.1% in the plane and +0.1% along its normal", "values": {"work_of_separation_J_per_m2": 1.37, "shortest_distance_across_A": 2.81, "contact_potential_eV": 0.43}, "standard_errors": {}, "definitions": {"work_of_separation_J_per_m2": "The energy to part the interface into two relaxed slabs, with the film still strained.", "shortest_distance_across_A": "The shortest distance between an atom of the substrate and one of the film.", "contact_potential_eV": "The film's work function less the substrate's, on the bare faces that join."}, "search": ["the learned potential PET-MAD, with D3's dispersion, relaxed 32 placings, and has a work of separation of 1.40 J/m² for this one", "TbMg ends, before relaxing and in one cell of its face, in TbMg, TbMg at 2.7 Å", "the potential has no spin, and was given Y in place of Tb"], "other_endings": [], "bonding": "shortest distance across 2.81 Å (Mg–Li, the film's atom first); contacts within 1.17 times their covalent radii and 0.7 Å of both atoms' shortest: Mg–Li 7.4 per nm² at 2.81–3.06 Å, Tb–Li 14.8 per nm² at 3.10–3.75 Å", "structure": {"cell_A": [[-7.02, 2.836, 0.0], [-8.023, -19.855, 0.0], [0.0, 0.0, 36.0]], "symbols": "Li Li Li Li Li Li Li Li Li Li Li Li Li Li Li Li Li Li Li Li Li Li Li Li Li Li Li Li Li Li Li Li Li Li Li Li Li Li Li Li Li Li Li Li Li Li Li Li Li Li Li Li Li Li Li Li Li Li Li Li Li Li Li Li Li Li Li Li Li Li Li Li Li Li Li Li Li Li Li Li Li Li Li Li Li Li Li Li Li Li Li Li Li Li Li Tb Mg Tb Mg Tb Mg Tb Mg Tb Mg Tb Mg Tb Mg Tb Mg Tb Mg Tb Mg Tb Mg Tb Mg Tb Mg Tb Mg Tb Mg Tb Mg Tb Mg Tb Mg Tb Mg Tb Mg Tb Mg Tb Mg Tb Mg Tb Mg Tb Mg Tb Mg Tb Mg Tb Mg Tb Mg Tb Mg Tb Mg Tb Mg Tb Mg Tb Mg Tb Mg Tb Mg Tb Mg Tb Mg Tb Mg Tb Mg", "substrate_atoms": 95, "positions_from_the_learned_potential_A": [[-12.04, -17.0, 6.51], [-11.03, -15.6, 8.87], [-12.03, -17.02, 11.29], [-11.08, -15.59, 13.7], [-11.77, -17.32, 16.07], [-13.05, -14.17, 6.51], [-12.03, -12.76, 8.87], [-13.04, -14.18, 11.29], [-12.19, -12.68, 13.76], [-13.28, -14.41, 16.04], [-9.03, -17.0, 6.51], [-8.02, -15.6, 8.87], [-9.03, -17.02, 11.29], [-8.11, -15.62, 13.61], [-9.13, -16.76, 16.04], [-10.04, -14.17, 6.51], [-9.02, -12.76, 8.87], [-10.03, -14.18, 11.29], [-9.13, -12.78, 13.65], [-10.59, -13.81, 16.03], [-11.04, -11.33, 6.51], [-10.02, -9.92, 8.87], [-11.03, -11.35, 11.29], [-10.23, -10.0, 13.76], [-11.61, -10.99, 16.3], [-7.03, -14.17, 6.51], [-6.01, -12.76, 8.87], [-7.02, -14.18, 11.29], [-6.19, -12.73, 13.66], [-7.43, -14.31, 16.07], [-8.03, -11.33, 6.51], [-7.01, -9.92, 8.87], [-8.02, -11.35, 11.29], [-7.22, -9.89, 13.77], [-8.53, -11.54, 16.26], [-9.03, -8.49, 6.51], [-8.02, -7.09, 8.87], [-9.03, -8.51, 11.29], [-8.05, -7.06, 13.66], [-9.16, -8.57, 16.09], [-10.04, -5.66, 6.51], [-9.02, -4.25, 8.87], [-10.03, -5.67, 11.29], [-8.98, -4.23, 13.81], [-10.0, -5.68, 16.34], [-5.02, -11.33, 6.51], [-11.03, -7.09, 8.87], [-5.01, -11.35, 11.29], [-4.05, -9.97, 13.81], [-5.64, -11.2, 16.06], [-6.03, -8.49, 6.51], [-5.01, -7.09, 8.87], [-6.02, -8.51, 11.29], [-4.97, -7.14, 13.66], [-5.98, -8.44, 16.08], [-7.03, -5.66, 6.51], [-6.01, -4.25, 8.87], [-7.02, -5.67, 11.29], [-5.82, -4.32, 13.78], [-6.98, -5.92, 16.12], [-8.03, -2.82, 6.51], [-7.01, -1.42, 8.87], [-8.02, -2.84, 11.29], [-6.83, -1.5, 13.68], [-7.39, -3.14, 16.08], [-4.02, -5.66, 6.51], [-3.0, -4.25, 8.87], [-4.01, -5.67, 11.29], [-2.81, -4.18, 13.77], [-3.88, -5.65, 16.1], [-5.02, -2.82, 6.51], [-4.01, -1.42, 8.87], [-5.01, -2.84, 11.29], [-3.89, -1.38, 13.67], [-4.51, -2.66, 16.26], [-6.03, 0.02, 6.51], [-5.01, 1.42, 8.87], [-6.02, 0.0, 11.29], [-4.91, 1.46, 13.63], [-5.58, 0.12, 16.07], [-2.01, -2.82, 6.51], [-1.0, -1.42, 8.87], [-2.01, -2.84, 11.29], [-0.82, -1.53, 13.77], [-1.4, -3.3, 16.33], [-3.02, 0.02, 6.51], [-10.02, -18.43, 8.87], [-3.01, 0.0, 11.29], [-9.95, -18.49, 13.72], [-2.35, -0.44, 16.08], [-8.03, -19.84, 6.51], [-14.03, -15.6, 8.87], [0.0, 0.0, 11.29], [-14.04, -15.59, 13.55], [-14.66, -16.8, 16.07], [-7.53, -9.58, 29.35], [-8.28, -6.39, 29.49], [-6.53, -7.09, 26.82], [-9.28, -8.87, 26.74], [-7.53, -9.57, 24.1], [-8.28, -6.38, 24.1], [-6.53, -7.1, 21.41], [-9.28, -8.88, 21.43], [-7.49, -9.57, 18.81], [-8.28, -6.43, 18.67], [-5.53, -4.62, 29.35], [-6.28, -1.43, 29.49], [-4.52, -2.13, 26.82], [-7.28, -3.9, 26.74], [-5.52, -4.61, 24.1], [-6.27, -1.42, 24.1], [-4.55, -2.12, 21.4], [-7.28, -3.92, 21.46], [-5.56, -4.64, 18.82], [-6.24, -1.48, 18.58], [-3.52, 0.35, 29.35], [-12.29, -16.32, 29.49], [-10.54, -17.02, 26.82], [-5.27, 1.06, 26.74], [-3.51, 0.35, 24.1], [-12.29, -16.31, 24.1], [-10.54, -17.03, 21.35], [-5.27, 1.06, 21.48], [-3.54, 0.41, 18.83], [-12.43, -16.23, 18.61], [-9.54, -14.55, 29.35], [-10.29, -11.35, 29.49], [-8.53, -12.06, 26.82], [-11.29, -13.83, 26.74], [-9.53, -14.54, 24.1], [-10.28, -11.35, 24.1], [-8.5, -12.08, 21.4], [-11.27, -13.83, 21.45], [-9.53, -14.62, 18.82], [-10.19, -11.39, 18.74], [-11.04, -8.16, 29.35], [-4.77, -7.81, 29.49], [-10.04, -5.68, 26.82], [-5.77, -10.28, 26.74], [-11.04, -8.16, 24.1], [-4.77, -7.8, 24.1], [-10.04, -5.68, 21.38], [-5.75, -10.28, 21.46], [-11.05, -8.17, 18.79], [-4.77, -7.76, 18.65], [-9.04, -3.2, 29.35], [-2.77, -2.84, 29.49], [-8.03, -0.71, 26.82], [-3.77, -5.32, 26.74], [-9.03, -3.19, 24.1], [-2.76, -2.84, 24.1], [-8.03, -0.73, 21.38], [-3.78, -5.32, 21.44], [-9.03, -3.19, 18.81], [-2.86, -2.81, 18.73], [-7.03, 1.76, 29.35], [-8.78, -17.74, 29.49], [-14.05, -15.6, 26.82], [-1.76, -0.36, 26.74], [-7.02, 1.77, 24.1], [-8.78, -17.73, 24.1], [-14.05, -15.61, 21.4], [-1.77, -0.38, 21.45], [-7.05, 1.66, 18.84], [-8.67, -17.84, 18.6], [-13.05, -13.13, 29.35], [-6.78, -12.77, 29.49], [-12.04, -10.64, 26.82], [-7.78, -15.25, 26.74], [-13.04, -13.12, 24.1], [-6.77, -12.77, 24.1], [-12.05, -10.63, 21.38], [-7.78, -15.26, 21.48], [-13.03, -13.05, 18.84], [-6.81, -12.74, 18.59]], "relaxed_positions_A": [[-12.04, -17.0, 6.51], [-11.03, -15.6, 8.87], [-12.03, -17.02, 11.29], [-11.08, -15.6, 13.73], [-11.8, -17.32, 16.12], [-13.05, -14.17, 6.51], [-12.03, -12.76, 8.87], [-13.04, -14.18, 11.29], [-12.17, -12.7, 13.76], [-13.25, -14.42, 16.08], [-9.03, -17.0, 6.51], [-8.02, -15.6, 8.87], [-9.03, -17.02, 11.29], [-8.1, -15.62, 13.65], [-9.11, -16.75, 16.08], [-10.04, -14.17, 6.51], [-9.02, -12.76, 8.87], [-10.03, -14.18, 11.29], [-9.12, -12.79, 13.65], [-10.54, -13.85, 16.04], [-11.04, -11.33, 6.51], [-10.02, -9.92, 8.87], [-11.03, -11.35, 11.29], [-10.21, -10.0, 13.78], [-11.56, -11.03, 16.31], [-7.03, -14.17, 6.51], [-6.01, -12.76, 8.87], [-7.02, -14.18, 11.29], [-6.17, -12.74, 13.67], [-7.4, -14.28, 16.08], [-8.03, -11.33, 6.51], [-7.01, -9.92, 8.87], [-8.02, -11.35, 11.29], [-7.19, -9.91, 13.79], [-8.52, -11.52, 16.29], [-9.03, -8.49, 6.51], [-8.02, -7.09, 8.87], [-9.03, -8.51, 11.29], [-8.03, -7.07, 13.68], [-9.15, -8.54, 16.1], [-10.04, -5.66, 6.51], [-9.02, -4.25, 8.87], [-10.03, -5.67, 11.29], [-8.97, -4.24, 13.81], [-10.0, -5.67, 16.36], [-5.02, -11.33, 6.51], [-11.03, -7.09, 8.87], [-5.01, -11.35, 11.29], [-4.06, -9.96, 13.81], [-5.62, -11.23, 16.08], [-6.03, -8.49, 6.51], [-5.01, -7.09, 8.87], [-6.02, -8.51, 11.29], [-4.99, -7.13, 13.68], [-5.97, -8.45, 16.13], [-7.03, -5.66, 6.51], [-6.01, -4.25, 8.87], [-7.02, -5.67, 11.29], [-5.84, -4.31, 13.79], [-7.0, -5.89, 16.15], [-8.03, -2.82, 6.51], [-7.01, -1.42, 8.87], [-8.02, -2.84, 11.29], [-6.85, -1.48, 13.7], [-7.41, -3.09, 16.1], [-4.02, -5.66, 6.51], [-3.0, -4.25, 8.87], [-4.01, -5.67, 11.29], [-2.83, -4.2, 13.78], [-3.89, -5.67, 16.1], [-5.02, -2.82, 6.51], [-4.01, -1.42, 8.87], [-5.01, -2.84, 11.29], [-3.9, -1.38, 13.67], [-4.5, -2.67, 16.29], [-6.03, 0.02, 6.51], [-5.01, 1.42, 8.87], [-6.02, 0.0, 11.29], [-4.91, 1.46, 13.67], [-5.61, 0.1, 16.09], [-2.01, -2.82, 6.51], [-1.0, -1.42, 8.87], [-2.01, -2.84, 11.29], [-0.83, -1.51, 13.77], [-1.45, -3.26, 16.34], [-3.02, 0.02, 6.51], [-10.02, -18.43, 8.87], [-3.01, 0.0, 11.29], [-9.96, -18.48, 13.74], [-2.4, -0.39, 16.08], [-8.03, -19.84, 6.51], [-14.03, -15.6, 8.87], [0.0, 0.0, 11.29], [-14.03, -15.59, 13.54], [-14.69, -16.79, 16.1], [-7.54, -9.59, 29.38], [-8.29, -6.39, 29.52], [-6.53, -7.1, 26.85], [-9.29, -8.87, 26.78], [-7.53, -9.58, 24.13], [-8.28, -6.39, 24.13], [-6.53, -7.1, 21.44], [-9.29, -8.88, 21.47], [-7.49, -9.56, 18.86], [-8.29, -6.43, 18.71], [-5.53, -4.62, 29.38], [-6.28, -1.43, 29.52], [-4.53, -2.13, 26.85], [-7.28, -3.91, 26.78], [-5.53, -4.62, 24.13], [-6.28, -1.42, 24.13], [-4.55, -2.12, 21.43], [-7.29, -3.92, 21.49], [-5.56, -4.64, 18.87], [-6.27, -1.47, 18.63], [-3.53, 0.34, 29.38], [-12.3, -16.32, 29.52], [-10.54, -17.03, 26.85], [-5.27, 1.06, 26.78], [-3.52, 0.35, 24.13], [-12.29, -16.32, 24.13], [-10.54, -17.03, 21.38], [-5.28, 1.06, 21.51], [-3.55, 0.39, 18.88], [-12.38, -16.24, 18.65], [-9.54, -14.55, 29.38], [-10.29, -11.36, 29.52], [-8.54, -12.06, 26.85], [-11.29, -13.83, 26.78], [-9.54, -14.54, 24.13], [-10.29, -11.35, 24.13], [-8.51, -12.07, 21.43], [-11.28, -13.83, 21.48], [-9.52, -14.6, 18.87], [-10.21, -11.39, 18.76], [-11.05, -8.17, 29.38], [-4.78, -7.81, 29.52], [-10.04, -5.68, 26.85], [-5.78, -10.29, 26.78], [-11.04, -8.16, 24.13], [-4.77, -7.81, 24.13], [-10.04, -5.68, 21.4], [-5.77, -10.29, 21.49], [-11.04, -8.17, 18.84], [-4.77, -7.77, 18.7], [-9.04, -3.2, 29.38], [-2.77, -2.85, 29.52], [-8.04, -0.72, 26.85], [-3.77, -5.32, 26.78], [-9.04, -3.2, 24.13], [-2.77, -2.84, 24.13], [-8.03, -0.73, 21.41], [-3.78, -5.32, 21.48], [-9.04, -3.19, 18.85], [-2.85, -2.81, 18.77], [-7.04, 1.76, 29.38], [-8.79, -17.74, 29.52], [-14.05, -15.61, 26.85], [-1.76, -0.36, 26.78], [-7.03, 1.77, 24.13], [-8.78, -17.73, 24.13], [-14.05, -15.61, 21.43], [-1.78, -0.37, 21.48], [-7.05, 1.69, 18.89], [-8.71, -17.83, 18.64], [-13.05, -13.13, 29.38], [-6.78, -12.78, 29.52], [-12.05, -10.64, 26.85], [-7.78, -15.25, 26.78], [-13.05, -13.12, 24.13], [-6.78, -12.77, 24.13], [-12.05, -10.64, 21.41], [-7.78, -15.26, 21.51], [-13.04, -13.06, 18.88], [-6.79, -12.74, 18.63]], "largest_force_eV_per_A": 0.023}, "run_times": ["structure search with the learned potential PET-MAD and D3 (175 atoms): 93 s on 16 vCPUs (AMD EPYC).", "r²SCAN+rVV10 relaxation of a slab in our DFT code, 2 runs (80 to 175 atoms): 135 to 203 s each on 16 vCPUs (AMD EPYC).", "r²SCAN+rVV10 single point of a slab in our DFT code, 2 runs (80 to 175 atoms): 137 to 342 s each on 16 vCPUs (AMD EPYC).", "r²SCAN+rVV10 relaxation of a slab in our DFT code (95 atoms): 43 s on 16 vCPUs (AMD EPYC).", "r²SCAN+rVV10 single point of a slab in our DFT code (95 atoms): 127 s on 16 vCPUs (Intel Xeon)."]}